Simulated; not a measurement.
{"material": "amorphous SiO₂/largely crystalline HfO₂ with an oxide layer of 50% W and 50% Yb, at 10.9×10¹⁴ cations/cm²", "family": "thinner and thicker dipole layers between amorphous silica and largely crystalline hafnia", "design": {"dopant": "Yb", "codopant": "W", "share": 50, "cations": 12}, "added_cations_1e14_per_cm2": {"W": 5.44, "Yb": 5.44}, "method": "Learned potentials made this structure. NEP89 quenched the two films, and PET-MAD relaxed them, and then, with every mass set to 25 u, melted the middle of the stack at 5000 K, held it at 3200 K for 4.5 ps, cooled it to 1400 K in 9 ps and then to 100 K, and relaxed it. r²SCAN in VASP at 420 eV (PAW, Γ point, dipole correction) then relaxed it for up to 12 steps, towards 0.12 eV/Å. Atoms tagged 0 stayed where the potentials put them, and those tagged 2 moved as one body. A threshold shift is the vacuum step of a blank, which is the same stack with a layer of HfO₂, less this stack's. The learned potential is poor for open 4f shells, so it melted Lu in place of Yb, and only the DFT relaxation tells the two apart. There Yb is trivalent, with its 4f electrons held in the core, so their levels are left out of the gap. Our DFT code has no PAW file of Eu, Gd or Yb with 4f in the core, so VASP calculated these cells. The undoped ones are our DFT code's. The blank's layer has as many cations as this one. What HSE06 adds to the blank is taken from a blank with eight. No cell was tested for whether bonds still join the silica to the hafnia.", "check_against_measurements": "At this dose the method failed its check. With La, Al and Y, mean shifts from the blank were 0.37 V off, where predicting no shift gives 0.29, though the three came out in the measured order. From the stack with no layer, which wasn't the check's zero, they were 0.20 V off. The measured values were interpolated or scaled from other doses, and the other elements and quantities are unchecked at this one. No measured shift was compared for W. No measured shift was compared for Yb.", "limits": "There is no silicon channel, gate metal or fixed charge, and the layer was put at the interface by hand. The potentials have no explicit long-range electrostatics. PET-MAD's energies favour large dipoles more than r²SCAN's do, so it probably exaggerates differences between layers. The slab's free faces can set its gap. The melt's height is fixed by an assumed volume for each oxide, which the added thickness mostly repeats.", "note": "This is one small glass. Its step scatters from glass to glass by 0.6 to 1.2 V, depending on the layer, so only the mean of many is a prediction. A state's shares are of its weight inside VASP's PAW spheres, and another division would give other shares.", "zero_of_the_shifts": "The blank only adds HfO₂ to HfO₂, which should shift nothing, yet its vacuum step lies 0.41 ± 0.05 V from that of the stack with no layer, for an unknown cause. So the zero of these shifts is unsure by about that much, and those from the blank were mostly more negative than the measured ones. This layer's mean shift is negative from the blank and positive from the stack with no layer, so the calculation doesn't show which way it moves a threshold.", "threshold_shift_of_all_cells_V": {"mean": -0.281, "standard_error": 0.092, "cells": 128, "mean_from_the_stack_with_no_layer": 0.129}, "r2SCAN": {"vacuum_step_hafnia_less_silica_eV": -0.731, "slab_gap_eV": 2.26, "highest_filled_state_shares": {"O": 0.91, "Si": 0.0, "Hf": 0.03, "W": 0.01, "Yb": 0.05}, "lowest_empty_state_shares": {"O": 0.19, "Si": 0.0, "Hf": 0.09, "W": 0.72, "Yb": 0.0}, "threshold_shift_V": -0.819, "largest_force_left_eV_per_angstrom": 0.403, "dopants": {"W": {"effective_coordination_number": 4.6, "oxygen_bond_angstrom": 1.843, "share_of_its_oxygens_on_Si": 0.11, "share_of_its_oxygens_on_Hf": 0.39}, "Yb": {"effective_coordination_number": 5.06, "oxygen_bond_angstrom": 2.188, "share_of_its_oxygens_on_Si": 0.2, "share_of_its_oxygens_on_Hf": 0.28}}, "Si_O_Si_bridges": 45, "oxygens_on_one_Si": 6, "O_O_bonds": 0}, "structure_from_the_learned_potentials": {"cell_angstrom": [10.5, 10.5, 32.0], "elements": "O Si Si O O O Si O O O O Si O Si Si O Si Si O O O Si Si O O O O O O O O O Si O O O Si Si O O O Si O O O O Si O Si O Si O O O O Si O O Si Si O O Si Si O O Si O Si O O O Hf O O Hf O O Hf O O O Hf Hf Hf O O Hf O O Hf O O Hf O O O Hf O O O O O O Hf Hf O O O O O O O O O O O Hf Hf O O O O O O Hf Hf O O Hf O O Hf Hf Hf O O O O Hf O Hf Hf Hf W W O O O O O O W Yb O W O O O Yb O O Yb Yb Yb Yb O O O O O O O O O W O O W O O O O", "tags": "110111100111101011111011101101111001010000000011000001100111110010010000122122112221122122111222111111122111211212221221112122122211222221111221111111111111111111111111111111111111111", "positions_angstrom": [[1.526, 2.657, 9.922], [0.359, 9.554, 9.015], [0.545, 3.571, 9.03], [0.24, 0.979, 11.636], [10.377, 4.559, 10.125], [9.504, 10.218, 13.744], [1.032, 3.369, 14.053], [4.433, 6.752, 5.443], [5.133, 9.379, 5.939], [6.961, 0.582, 10.364], [4.879, 5.561, 9.654], [0.15, 5.08, 11.639], [8.557, 8.107, 12.455], [8.955, 9.348, 7.08], [8.173, 9.238, 13.568], [5.259, 4.156, 5.499], [1.638, 7.511, 10.61], [8.282, 6.743, 11.599], [2.594, 8.569, 11.366], [2.793, 0.794, 11.506], [5.883, 1.979, 12.233], [8.358, 6.497, 8.333], [3.55, 9.843, 11.567], [4.665, 5.403, 14.2], [0.737, 3.886, 12.532], [4.256, 7.725, 7.88], [8.514, 6.744, 9.979], [1.111, 6.382, 11.634], [6.817, 6.023, 8.257], [4.777, 1.987, 9.907], [4.305, 3.846, 11.904], [7.646, 8.832, 15.038], [5.47, 0.538, 9.657], [9.848, 2.943, 8.056], [9.446, 10.3, 8.294], [4.659, 9.853, 10.398], [4.066, 5.213, 5.877], [1.494, 1.231, 10.666], [5.896, 3.523, 7.909], [5.955, 1.586, 5.984], [10.474, 4.151, 5.766], [6.244, 3.152, 6.363], [1.408, 8.662, 8.117], [2.59, 8.597, 5.876], [10.284, 9.016, 6.154], [8.441, 7.936, 7.653], [5.33, 3.035, 11.027], [7.021, 10.154, 12.882], [6.064, 0.06, 6.597], [7.864, 3.404, 6.177], [1.165, 8.214, 6.584], [2.559, 4.74, 5.429], [1.379, 4.453, 7.933], [8.468, 1.734, 12.364], [4.257, 9.754, 13.006], [1.242, 4.994, 6.381], [0.971, 6.608, 6.412], [2.512, 6.684, 9.505], [9.842, 1.122, 12.947], [7.114, 0.957, 11.945], [6.57, 3.882, 10.315], [9.217, 5.578, 12.218], [9.262, 3.897, 6.841], [3.867, 6.323, 8.67], [1.302, 0.265, 9.409], [5.434, 0.229, 8.097], [4.122, 8.143, 6.282], [0.283, 8.418, 10.208], [6.134, 4.733, 8.971], [9.126, 5.378, 7.483], [7.634, 10.082, 6.44], [3.843, 5.244, 7.476], [3.702, 2.347, 21.083], [5.561, 7.706, 24.754], [5.56, 10.429, 24.56], [5.449, 0.043, 19.188], [9.06, 7.705, 24.752], [7.312, 5.219, 26.515], [0.274, 7.642, 21.266], [3.737, 6.319, 22.778], [9.063, 10.429, 24.561], [0.31, 2.779, 26.565], [9.061, 3.926, 26.142], [8.949, 4.975, 22.406], [7.616, 2.252, 20.793], [3.81, 5.22, 26.515], [9.059, 2.455, 24.752], [3.63, 7.524, 20.724], [3.81, 8.028, 26.567], [7.31, 2.778, 26.571], [9.099, 10.193, 22.473], [8.355, 7.478, 17.461], [8.978, 6.352, 20.986], [9.062, 9.176, 26.144], [0.311, 8.028, 26.567], [0.312, 10.47, 26.518], [9.056, 8.845, 20.988], [2.078, 5.002, 22.444], [7.162, 3.868, 22.058], [9.471, 1.144, 20.921], [7.338, 9.022, 22.924], [7.306, 6.268, 22.932], [1.749, 3.493, 20.843], [0.31, 5.22, 26.515], [2.061, 3.926, 26.142], [7.377, 7.703, 21.388], [5.632, 6.634, 20.963], [5.601, 1.345, 21.007], [7.31, 10.468, 26.518], [3.811, 1.047, 22.831], [1.82, 1.138, 21.131], [9.062, 5.179, 24.558], [0.31, 3.689, 22.879], [2.062, 10.428, 24.56], [5.561, 5.18, 24.559], [5.561, 2.455, 24.755], [7.49, 1.121, 22.728], [5.561, 3.926, 26.142], [7.31, 6.591, 25.042], [1.884, 7.242, 16.986], [4.747, 4.041, 20.464], [0.259, 6.267, 22.893], [2.061, 2.454, 24.753], [1.979, 10.039, 14.233], [3.811, 2.779, 26.568], [3.81, 1.339, 25.043], [5.399, 5.016, 22.25], [7.311, 8.028, 26.569], [2.06, 5.18, 24.559], [2.061, 9.176, 26.143], [0.233, 1.166, 22.986], [4.053, 9.069, 22.274], [0.31, 6.59, 25.041], [5.562, 9.176, 26.144], [0.309, 1.34, 25.042], [2.06, 7.706, 24.751], [3.811, 10.47, 26.519], [0.361, 9.105, 22.768], [1.91, 6.281, 20.924], [2.225, 10.067, 22.428], [1.968, 8.768, 20.92], [7.31, 1.34, 25.044], [3.81, 6.591, 25.041], [5.686, 10.295, 22.439], [3.694, 10.014, 14.811], [0.355, 2.395, 21.541], [8.423, 2.139, 16.697], [4.063, 9.072, 19.294], [3.171, 3.935, 17.526], [6.305, 9.359, 20.67], [3.844, 1.436, 19.22], [7.355, 1.046, 19.125], [6.352, 5.552, 13.762], [4.531, 3.109, 13.864], [7.101, 3.509, 19.107], [6.976, 2.356, 17.623], [2.54, 2.924, 14.29], [4.599, 8.552, 15.386], [4.429, 1.159, 15.0], [0.672, 0.236, 15.791], [10.232, 5.676, 17.485], [3.72, 3.758, 22.665], [3.846, 8.029, 17.474], [4.892, 4.836, 18.434], [3.448, 1.834, 17.167], [1.092, 4.039, 17.099], [1.274, 1.906, 16.93], [6.78, 3.874, 13.839], [5.67, 6.616, 17.102], [0.547, 4.374, 15.162], [3.75, 6.524, 18.973], [10.312, 8.917, 16.476], [2.884, 10.142, 16.582], [0.24, 7.888, 19.162], [5.608, 1.067, 17.367], [6.928, 7.84, 16.56], [6.181, 9.113, 17.58], [9.423, 3.508, 20.868], [0.182, 7.42, 17.482], [0.106, 1.931, 14.129], [7.21, 6.394, 15.054], [5.872, 3.547, 16.778], [6.757, 6.333, 12.09]]}, "structure_after_r2SCAN": {"cell_angstrom": [10.5, 10.5, 32.0], "elements": "O Si Si O O O Si O O O O Si O Si Si O Si Si O O O Si Si O O O O O O O O O Si O O O Si Si O O O Si O O O O Si O Si O Si O O O O Si O O Si Si O O Si Si O O Si O Si O O O Hf O O Hf O O Hf O O O Hf Hf Hf O O Hf O O Hf O O Hf O O O Hf O O O O O O Hf Hf O O O O O O O O O O O Hf Hf O O O O O O Hf Hf O O Hf O O Hf Hf Hf O O O O Hf O Hf Hf Hf W W O O O O O O W Yb O W O O O Yb O O Yb Yb Yb Yb O O O O O O O O O W O O W O O O O", "tags": "110111100111101011111011101101111001010000000011000001100111110010010000122122112221122122111222111111122111211212221221112122122211222221111221111111111111111111111111111111111111111", "positions_angstrom": [[1.552, 2.662, 9.901], [0.362, 9.564, 9.015], [0.545, 3.571, 9.03], [0.327, 1.025, 11.668], [10.382, 4.538, 10.143], [9.557, 10.267, 13.72], [1.093, 3.408, 14.091], [4.433, 6.752, 5.443], [5.133, 9.379, 5.939], [7.018, 0.666, 10.314], [4.878, 5.56, 9.65], [0.156, 5.083, 11.653], [8.662, 8.119, 12.465], [8.955, 9.348, 7.08], [8.239, 9.286, 13.527], [5.259, 4.156, 5.499], [1.636, 7.511, 10.59], [8.324, 6.784, 11.582], [2.624, 8.566, 11.303], [2.863, 0.768, 11.457], [5.944, 2.013, 12.222], [8.358, 6.497, 8.333], [3.608, 9.813, 11.528], [4.708, 5.522, 14.14], [0.77, 3.923, 12.571], [4.256, 7.725, 7.88], [8.547, 6.768, 9.964], [1.1, 6.396, 11.622], [6.817, 6.023, 8.257], [4.796, 1.998, 9.907], [4.313, 3.845, 11.903], [7.65, 8.933, 14.989], [5.511, 0.56, 9.651], [9.848, 2.943, 8.056], [9.446, 10.3, 8.294], [4.744, 9.845, 10.387], [4.066, 5.213, 5.877], [1.552, 1.24, 10.658], [5.896, 3.523, 7.909], [5.955, 1.586, 5.984], [10.474, 4.151, 5.766], [6.244, 3.152, 6.363], [1.408, 8.662, 8.117], [2.59, 8.597, 5.876], [10.284, 9.016, 6.154], [8.441, 7.936, 7.653], [5.348, 3.044, 11.03], [7.108, 10.168, 12.772], [6.064, 0.06, 6.597], [7.864, 3.404, 6.177], [1.165, 8.214, 6.584], [2.559, 4.74, 5.429], [1.379, 4.453, 7.933], [8.537, 1.79, 12.346], [4.326, 9.656, 12.957], [1.242, 4.994, 6.381], [0.971, 6.608, 6.412], [2.501, 6.667, 9.487], [9.904, 1.178, 12.956], [7.187, 1.016, 11.905], [6.583, 3.897, 10.315], [9.202, 5.569, 12.198], [9.262, 3.897, 6.841], [3.867, 6.323, 8.67], [1.299, 0.275, 9.409], [5.434, 0.229, 8.097], [4.122, 8.143, 6.282], [0.28, 8.428, 10.203], [6.134, 4.733, 8.971], [9.126, 5.378, 7.483], [7.634, 10.082, 6.44], [3.843, 5.244, 7.476], [3.727, 2.516, 20.966], [5.582, 7.869, 24.595], [5.581, 10.592, 24.402], [5.459, 0.193, 19.085], [9.081, 7.869, 24.594], [7.333, 5.383, 26.356], [0.293, 7.81, 21.15], [3.751, 6.483, 22.645], [9.084, 10.592, 24.402], [0.331, 2.942, 26.406], [9.082, 4.09, 25.983], [8.959, 5.157, 22.262], [7.604, 2.426, 20.701], [3.831, 5.383, 26.357], [9.08, 2.618, 24.594], [3.634, 7.695, 20.642], [3.831, 8.191, 26.409], [7.331, 2.941, 26.412], [9.112, 10.353, 22.326], [8.387, 7.582, 17.372], [8.989, 6.522, 20.855], [9.083, 9.339, 25.985], [0.332, 8.191, 26.408], [0.332, 10.634, 26.359], [9.073, 9.007, 20.859], [2.102, 5.16, 22.307], [7.165, 4.044, 21.927], [9.456, 1.316, 20.792], [7.357, 9.194, 22.789], [7.332, 6.435, 22.79], [1.766, 3.672, 20.702], [0.33, 5.384, 26.357], [2.082, 4.089, 25.983], [7.392, 7.877, 21.26], [5.642, 6.82, 20.861], [5.613, 1.509, 20.903], [7.331, 10.632, 26.359], [3.828, 1.216, 22.697], [1.853, 1.307, 20.995], [9.083, 5.343, 24.399], [0.336, 3.842, 22.753], [2.082, 10.592, 24.402], [5.582, 5.343, 24.4], [5.582, 2.618, 24.596], [7.505, 1.291, 22.583], [5.582, 4.09, 25.984], [7.331, 6.754, 24.883], [1.9, 7.434, 16.86], [4.759, 4.222, 20.376], [0.269, 6.42, 22.749], [2.082, 2.618, 24.594], [2.068, 10.102, 14.18], [3.832, 2.942, 26.409], [3.831, 1.503, 24.885], [5.416, 5.194, 22.124], [7.332, 8.191, 26.41], [2.081, 5.343, 24.4], [2.082, 9.339, 25.984], [0.266, 1.311, 22.833], [4.064, 9.25, 22.15], [0.331, 6.753, 24.882], [5.582, 9.34, 25.985], [0.33, 1.503, 24.884], [2.081, 7.87, 24.592], [3.832, 10.633, 26.36], [0.366, 9.273, 22.629], [1.929, 6.456, 20.82], [2.229, 10.247, 22.293], [1.98, 8.933, 20.817], [7.331, 1.504, 24.885], [3.831, 6.754, 24.882], [5.697, 10.455, 22.308], [3.8, 10.059, 14.748], [0.365, 2.565, 21.405], [8.342, 2.462, 16.556], [4.063, 9.243, 19.214], [3.046, 4.071, 17.575], [6.33, 9.532, 20.555], [3.92, 1.643, 19.092], [7.35, 1.26, 19.007], [6.407, 5.649, 13.705], [4.608, 3.2, 13.883], [7.018, 3.705, 18.95], [6.894, 2.504, 17.522], [2.605, 2.944, 14.317], [4.73, 8.61, 15.384], [4.563, 1.196, 14.844], [0.823, 0.314, 15.777], [10.238, 5.815, 17.387], [3.736, 3.924, 22.546], [3.865, 8.167, 17.413], [4.811, 4.977, 18.353], [3.542, 2.04, 17.04], [1.016, 4.076, 17.171], [1.347, 1.987, 16.918], [6.833, 3.957, 13.792], [5.682, 6.691, 17.05], [0.619, 4.423, 15.196], [3.74, 6.701, 18.882], [10.292, 9.076, 16.392], [2.992, 10.263, 16.513], [0.271, 8.033, 19.065], [5.646, 1.088, 17.229], [6.922, 7.946, 16.503], [6.221, 9.201, 17.584], [9.41, 3.688, 20.75], [0.185, 7.562, 17.375], [0.162, 1.975, 14.155], [7.271, 6.486, 15.006], [5.559, 3.527, 16.668], [6.766, 6.439, 12.019]]}, "run_times": ["melt and quench of 2 cells with the learned potential PET-MAD, 64 runs (183 atoms): 2,363 to 5,221 s each on 4 vCPUs (AMD EPYC, Intel Xeon).", "r²SCAN relaxation in VASP, 128 runs (183 atoms): 1,918 to 6,652 s each on 16 vCPUs (AMD EPYC, Intel Xeon).", "HSE06 single point in VASP, 4 runs (183 atoms): 1,917 to 3,871 s each on 16 vCPUs (AMD EPYC)."]}